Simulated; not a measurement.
{"formula": "Cs2Tl3AgF12", "space_group": "R-3m", "property": "electric field gradients and quadrupole couplings", "method": {"name": "r²SCAN", "program": "dft", "known_error": "In our tests on 74 crystals, 83 quadrupole couplings of various elements lay typically 10% from the measured ones, and within 25% four times in five, though small ones can be far off."}, "notes": ["The gradients are for atoms at rest. Vzz is the tensor's principal value of largest size. A coupling is the size of eQVzz/h, for the isotope's tabulated quadrupole moment Q (Stone, IAEA, INDC(NDS)-0833, 2021). A site's number counts its element's sites in the structure's order.", "Spin–orbit coupling is left out, which can move the gradients at and beside Tl. In our tests it moved some heavy elements' by next to nothing, and Bi's in Bi₂Se₃ by over half.", "We haven't compared a gradient at Tl with measurement, so the known error doesn't cover it.", "The remaining notes are on the crystal's structure and ground state.", "r²SCAN puts Cu's and Ag's filled d levels too high, so such a compound's gap is typically 1 to 2 eV too narrow, and can close.", "With spin–orbit coupling a gap in r²SCAN is usually too narrow, so it needn't be nearer the real one than the gap without."], "values": {"sites": {"Cs": {"Vzz_1e21_V_per_m2": 2.36, "asymmetry": 0.0, "Vzz_axis": "along c", "isotope": "133Cs", "quadrupole_coupling_size_MHz": 0.196, "highest_NQR_line_MHz": 0.042}, "Tl": {"Vzz_1e21_V_per_m2": -22.8, "asymmetry": 0.67}, "Ag": {"Vzz_1e21_V_per_m2": 9.87, "asymmetry": 0.0}, "F1": {"Vzz_1e21_V_per_m2": 10.3, "asymmetry": 0.46}, "F2": {"Vzz_1e21_V_per_m2": 12.9, "asymmetry": 0.35}}}, "structure": {"cell": {"a": 8.298, "c": 18.138}, "sites": [["Cs", "6c", 0, 0, 0.3808], ["Tl", "9d", 0.5, 0, 0.5], ["Ag", "3a", 0, 0, 0], ["F", "18h", 0.1354, 0.8646, 0.1743], ["F", "18h", 0.1589, 0.8411, 0.948]], "relaxed_in": "r²SCAN", "starting_structure": "a calculated one from the Alexandria database"}, "ground_state": {"method": "r²SCAN", "program": "dft", "energy_above_hull_meV_per_atom": 46, "magnetic_order": "none"}, "run_times": {"this_property": ["r²SCAN single point with electric field gradients (18 atoms, 5×5×5 k-mesh): 25 s on 4 vCPUs (Intel Xeon)."]}}